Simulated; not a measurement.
{"formula": "Ag9Ge2O8(NO3)", "space_group": "P1", "property": "Bader charges", "method": {"name": "r²SCAN, with Bader's analysis of the density", "program": "our DFT code", "known_error": "In our tests on over 100 crystals, our DFT code's and VASP's mean charges of an element differed by 0.01 e in the median, and by about 0.3 e at most, in perchlorates, where our DFT code's match a calculation with all the electrons."}, "notes": ["Sites are numbered by element in the order of the structure's list, and are given only where an element's atoms differ by 0.05 e or more.", "A Bader charge is not an oxidation state: in a salt it's usually smaller, and in an alloy it also counts how the atoms share the space.", "Our own script averages the atoms' charges, and gives any maximum of the density on a bond between two like atoms of a non-metal or metalloid to those atoms.", "The remaining notes are on the crystal's structure and ground state.", "r²SCAN puts Cu's and Ag's filled d levels too high, so such a compound's gap is typically 0.8 to 1.5 eV too narrow, and can close."], "values": {"mean_charges_e": {"Ag": 0.61, "Ge": 2.41, "N": 0.88, "O": -1.02}, "charges_of_unlike_sites_e": {"Ag1": 0.6, "Ag2": 0.61, "Ag3": 0.64, "Ag4": 0.61, "Ag5": 0.6, "Ag6": 0.58, "Ag7": 0.58, "Ag8": 0.62, "Ag9": 0.64, "O1": -1.18, "O2": -1.18, "O3": -1.18, "O4": -0.59, "O5": -0.59, "O6": -1.18, "O7": -1.18, "O8": -1.18, "O9": -0.58, "O10": -1.18, "O11": -1.18}, "mean_basin_volumes_Å3": {"Ag": 18.8, "Ge": 7.7, "N": 5.7, "O": 12.8}}, "structure": {"cell": {"a": 5.896, "b": 6.837, "c": 8.711, "alpha": 104.26, "beta": 96.88, "gamma": 98.97}, "sites": [["Ag", "1a", 0, 0, 0], ["Ag", "1a", 0.0235, 0.5895, 0.0399], ["Ag", "1a", 0.1722, 0.3197, 0.666], ["Ag", "1a", 0.2872, 0.8272, 0.6803], ["Ag", "1a", 0.2897, 0.5023, 0.3967], ["Ag", "1a", 0.5108, 0.8052, 0.0177], ["Ag", "1a", 0.7231, 0.0848, 0.6505], ["Ag", "1a", 0.7349, 0.7635, 0.3556], ["Ag", "1a", 0.8439, 0.271, 0.3748], ["Ge", "1a", 0.2724, 0.9788, 0.3395], ["Ge", "1a", 0.7464, 0.612, 0.7003], ["N", "1a", 0.5091, 0.3109, 0.0326], ["O", "1a", 0.1065, 0.7268, 0.2985], ["O", "1a", 0.1095, 0.1319, 0.2544], ["O", "1a", 0.3482, 0.0837, 0.5486], ["O", "1a", 0.3757, 0.191, 0.9115], ["O", "1a", 0.4357, 0.4556, 0.1197], ["O", "1a", 0.4856, 0.6201, 0.78], ["O", "1a", 0.5333, 0.9744, 0.2599], ["O", "1a", 0.6717, 0.5097, 0.4913], ["O", "1a", 0.7144, 0.2881, 0.0667], ["O", "1a", 0.9051, 0.4559, 0.7854], ["O", "1a", 0.9143, 0.864, 0.7428]], "relaxed_in": "r²SCAN", "starting_structure": "a calculated one from the Materials Project"}, "ground_state": {"method": "r²SCAN", "program": "our DFT code", "energy_above_hull_meV_per_atom": 3, "magnetic_order": "none"}, "run_times": {"this_property": ["Our DFT code, r²SCAN single point with Bader charges (23 atoms, 140 k-points): 47 s on 16 vCPUs (AMD EPYC)."]}}